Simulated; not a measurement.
{"formula": "SrYBS4", "space_group": "P2_1/m", "property": "electronic permittivity and Born charges", "method": {"name": "HSE06 perturbation theory, with the ions held, on the structure from r²SCAN", "program": "dft", "known_error": "In our tests of HSE06 on 19 crystals without moments, the electronic permittivity was typically 2% from the measured one, and at worst 35% too low."}, "notes": ["The indices and the reflectance, at normal incidence, hold well below the gap and above the vibrations, and the polarisability is by Clausius and Mossotti's relation. A single permittivity is a mean over directions, and the single index and the reflectance follow from the mean electronic permittivity. The principal indices are listed lowest first, and the birefringence is their spread.", "Tensors have x along a and y in the plane of a and b, and a Born tensor is that of the atom at its site's listed position, with a row for each direction of the field. An element's sites are numbered in the structure's order.", "The remaining notes are on the crystal's structure and ground state.", "The gap in r²SCAN is typically 20 to 30% too narrow, by our tests."], "caution": "Some of these results are doubtful; see the notes after them.", "values": {"electronic_permittivity": 5.17, "refractive_index": 2.27, "principal_refractive_indices": [2.21, 2.291, 2.319], "birefringence": 0.109, "reflectance_below_the_gap": 0.151, "electronic_polarisability_Å3_per_formula_unit": 20.4, "electronic_permittivity_tensor": [[5.35, 0, -0.11], [0, 5.25, 0], [-0.11, 0, 4.91]], "born_charges_e": [{"site": "Sr", "mean": 2.82, "tensor": [[2.44, 0, -0.06], [0, 2.54, 0], [-0.21, 0, 3.49]]}, {"site": "Y", "mean": 3.56, "tensor": [[4.23, 0, -0.22], [0, 3.66, 0], [0.02, 0, 2.79]]}, {"site": "B", "mean": 1.56, "tensor": [[1.85, 0, -0.06], [0, 1.36, 0], [-0.27, 0, 1.47]]}, {"site": "S1", "mean": -2.1, "tensor": [[-2.25, 0, -0.26], [0, -1.95, 0], [-0.28, 0, -2.11]]}, {"site": "S2", "mean": -2.08, "tensor": [[-2.51, 0, 0.39], [0, -1.53, 0], [0.46, 0, -2.21]]}, {"site": "S3", "mean": -1.88, "tensor": [[-1.88, -0.12, 0.11], [-0.21, -2.04, -0.12], [0.13, -0.09, -1.72]]}]}, "structure": {"cell": {"a": 6.157, "b": 6.293, "c": 7.953, "beta": 107.5}, "sites": [["Sr", "2e", 0.2203, 0.25, 0.4291], ["Y", "2e", 0.2706, 0.25, 0.9469], ["B", "2e", 0.717, 0.25, 0.8108], ["S", "2e", 0.8934, 0.25, 0.0597], ["S", "2e", 0.9059, 0.25, 0.6511], ["S", "4f", 0.4839, 0.5089, 0.2354]], "relaxed_in": "r²SCAN", "starting_structure": "a calculated one from the Alexandria database"}, "ground_state": {"method": "r²SCAN", "program": "dft", "energy_above_hull_meV_per_atom": 35, "magnetic_order": "none"}, "notes_on_the_results": {"notes": ["The field's k-mesh was a little too coarse. So the response is corrected by two thirds of the change that r²SCAN shows from that mesh to a converged one, since HSE06's electronic permittivity changed by about that share in our tests. Uncorrected, its mean is 5.08.", "The structure's stability wasn't tested in HSE06. In r²SCAN a vibration at Γ is imaginary, at 80i cm⁻¹."]}, "run_times": {"this_property": ["HSE06 single point (14 atoms, 16 k-points): 33 s on 16 vCPUs (Intel Xeon).", "HSE06 DFPT permittivity and Born charges with their ground state (14 atoms, 16 k-points): 15 min on 16 vCPUs (Intel Xeon).", "r²SCAN DFPT permittivity and Born charges with their ground state, 2 runs (14 atoms): 46 s (16 k-points) and 5.5 min (60 k-points, 480-point k-mesh for the field's response in a reduced basis) on 16 vCPUs.", "Together these used 5.8 vCPU-hours."]}}